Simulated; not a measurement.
{"material": "amorphous Hf₉₀La₁₀ oxide", "nominal_atomic_percent": {"Hf": 30.51, "La": 3.39, "O": 66.1}, "how_its_cells_were_made": "The learned potential PET-MAD-S 1.6 cooled 6 melts of about 100 atoms (starting temperature 4300 to 4500 K) at 94 to 99 K/ps, with its pressure corrected to DFT's, to 45% of their starting temperature, and then to 300 K in a few ps. VASP, in r²SCAN+rVV10 without spin, then relaxed each glass's atoms and volume at 0 K. Springs kept the hot anions from pairing. So fast a quench leaves more disorder than a real glass has, and the composition may really crystallise or unmix.", "cell": "Number 6 of 6. One cell's values scatter about the glass's.", "atoms_in_the_cell": {"Hf": 31, "La": 2, "O": 65}, "structure": {"method": "A learned potential's quench, last relaxed in r²SCAN+rVV10 by our DFT code.", "cubic_cell_side_angstrom": 10.711, "positions_angstrom": {"Hf": [[9.81, 3.03, 0.15], [10.0, 0.43, 2.13], [7.78, 5.56, 2.54], [7.27, 7.61, 5.73], [1.92, 8.06, 8.78], [1.66, 3.57, 2.64], [8.46, 0.19, 5.75], [0.59, 6.67, 0.7], [10.56, 8.32, 6.23], [4.3, 8.44, 0.54], [6.67, 10.63, 2.71], [4.16, 6.1, 3.73], [3.76, 5.22, 0.37], [9.7, 6.03, 8.35], [8.89, 2.85, 7.49], [5.21, 5.88, 7.79], [4.69, 2.37, 9.06], [1.46, 3.4, 8.94], [6.21, 9.77, 8.29], [9.85, 8.12, 3.18], [6.93, 4.64, 10.24], [4.67, 2.25, 1.87], [6.45, 4.07, 5.2], [4.67, 0.61, 5.23], [3.43, 3.26, 5.73], [3.83, 8.28, 6.1], [9.57, 0.1, 9.03], [9.47, 2.81, 4.26], [2.39, 10.59, 3.05], [1.17, 5.49, 5.53], [2.27, 0.37, 10.48]], "La": [[7.69, 8.07, 0.25], [1.41, 0.63, 6.86]], "O": [[1.13, 2.55, 0.05], [1.8, 8.97, 6.86], [1.02, 0.11, 1.29], [5.92, 5.16, 3.55], [7.35, 9.45, 6.64], [0.31, 4.14, 4.2], [10.1, 1.79, 5.88], [9.37, 1.03, 0.18], [2.7, 6.84, 5.07], [1.48, 5.03, 1.34], [3.33, 9.71, 4.66], [4.66, 0.48, 3.08], [0.0, 7.47, 9.61], [6.64, 6.07, 1.05], [9.82, 4.56, 6.95], [5.23, 7.55, 4.73], [3.17, 9.39, 9.64], [6.57, 0.07, 4.74], [5.93, 9.09, 1.65], [2.59, 1.83, 2.49], [6.97, 5.66, 6.37], [10.53, 2.05, 8.49], [8.7, 9.55, 2.06], [3.21, 9.81, 1.4], [7.73, 2.59, 5.79], [10.4, 2.52, 2.33], [8.42, 4.15, 1.1], [0.44, 10.2, 3.66], [2.66, 1.47, 5.05], [8.97, 7.37, 6.98], [5.69, 8.62, 9.82], [10.07, 10.12, 7.03], [4.6, 4.9, 6.05], [8.2, 0.94, 7.72], [5.04, 2.7, 4.44], [9.11, 9.08, 4.9], [8.7, 0.98, 3.69], [9.4, 6.67, 1.66], [6.59, 1.59, 1.78], [0.82, 8.01, 2.04], [3.94, 1.47, 0.17], [8.0, 7.14, 3.79], [3.71, 4.09, 2.08], [0.79, 10.17, 9.22], [8.15, 4.21, 3.98], [2.59, 1.64, 8.7], [0.01, 4.72, 9.72], [5.33, 3.56, 0.23], [7.97, 6.16, 9.33], [5.82, 0.82, 9.05], [8.38, 3.35, 9.38], [3.41, 7.03, 7.78], [1.84, 3.9, 6.85], [4.53, 2.11, 6.92], [2.52, 6.95, 10.47], [0.05, 7.01, 4.66], [3.19, 4.18, 9.43], [5.96, 3.98, 8.41], [4.62, 10.08, 6.86], [8.14, 9.5, 9.26], [0.74, 6.67, 7.26], [4.01, 6.81, 1.87], [5.13, 6.0, 9.82], [2.68, 4.54, 4.24], [5.73, 7.74, 7.22]]}}, "density": {"method": "The volume that VASP's r²SCAN+rVV10 gave after the learned potential's quench.", "known_error": "It was 4% from the measured density (root mean square) in 45 oxide glasses and dense films.", "g_per_cm3": 9.26}, "thermal_conductivity": {"method": "Calculated by the harmonic theory of Allen and Feldman, in r²SCAN+rVV10 without spin, by our plane-wave PAW DFT code. That relaxed the cell's atoms again at its volume, to 0.003 eV/Å, and found its force constants by perturbation theory, at 500 eV and Γ. They were interpolated to 4×4×4 wavevectors, with the long-ranged forces of the Born charges. A mode's diffusivity sums its couplings to the others by the heat flux, and we gave that sum's delta function a Gaussian's standard deviation of 1.1 meV, which is four spacings of the lower half of the modes. The modes have Bose–Einstein statistics, and the structure is frozen at every temperature. Anharmonicity, the long free paths of sound waves, any electrons' heat and a film's interfaces are left out.", "known_error": "It usually reads low, and it failed its check on films. For about 55 bulk oxide glasses at room temperature, it gave a median 0.8 of the measured value, and 0.65 to 1.1 for eight in ten. About a quarter of those were measured as diffusivities, which we multiplied by our own heat capacities. For 19 oxide and nitride films the median was 0.8 too, but that range was 0.5 to 1.6, and it predicted the changes between one laboratory's films no better than assuming none. In–Zn and In–Ga–Zn oxides read 0.45 to 0.75, and no oxide of Hf or Zr could be checked. Other temperatures are nearly unchecked, and the cold values can be much lower still, as Si₃N₄'s was at 100 K.", "cautions": ["Some of these results are doubtful; see the notes after them."], "at_300_k_w_per_m_k": 0.835, "along_x_y_and_z_at_300_k_w_per_m_k": [0.794, 0.846, 0.866], "by_temperature_w_per_m_k": {"100 K": 0.417, "150 K": 0.572, "200 K": 0.689, "250 K": 0.774, "300 K": 0.835, "400 K": 0.912, "500 K": 0.954, "600 K": 0.979}, "notes_on_the_results": {"cautions": ["In this cell, some interpolated modes away from Γ are imaginary, and are left out."]}}, "dielectric_response": {"method": "Perturbation theory in r²SCAN+rVV10 by our DFT code, on a shifted 2×2×2 mesh, with the ions' part from the harmonic modes at Γ. One soft mode can dominate that part in a cell.", "known_error": "These weren't themselves checked against measurements. In 356 oxide cells both constants were a median 2% above those of a method in VASP, whose static constant erred by about 25% against measured oxides. That one was 1.6 to 1.8 times too high for five of nine films with much La or Zr, and only 0.4 to 0.6 of the four highest measured constants, those of Nb₂O₅, SrTa₂O₆, LaLuO₃ and a bismuth borate.", "electronic_dielectric_constant": 4.37, "static_dielectric_constant": 20.9, "mean_born_charges_e": {"Hf": 4.99, "La": 4.27, "O": -2.51}}, "run_times": ["r²SCAN+rVV10 relaxation, perturbation theory with a field and Allen–Feldman sums in our DFT code (98 atoms): 947 s on 16 vCPUs (AMD EPYC)."]}